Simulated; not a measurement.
{"formula": "Tl3Cu3Ta2S8", "space_group": "C2", "property": "point defect", "of": {"defect": "Mg on Cu's site", "site": ["Cu", "4c", 0.1263, 0.2452, 0.6808]}, "method": {"name": "r²SCAN+rVV10 supercell at one k-point, searched from several starting structures in PBEsol, corrected for its size, and set against HSE06's band edges", "program": "VASP 6.6.1, with our DFT code for the band edges and the permittivity, our DFT code for the search for higher spins, and pydefect 0.10.1 for the correction"}, "notes": ["Charges from +1 to −3 were calculated, in a supercell of 64 atoms whose images lie 11.7 Å apart. There, at one mean-value k-point, away from Γ, VASP relaxed 22 defect structures with PBEsol, and then, with r²SCAN+rVV10, the best at each charge that the defect held. A relaxation stops, often at its first step in the second functional, once it is predicted to gain under 4 meV more in the first or 8 meV in the second, and that gain is counted. One that runs out of steps may have up to 50 meV left. The size correction (after Kumagai and Oba) uses a static permittivity of 13.4 to 18.8 by axis. Of two sites it is on the one that is lowest at a charge of +1, by 0.05 eV in PBEsol. Its other charges were started only there, and on another site its levels may differ.", "Only the nearest neighbours are listed, so longer bonds may be left out. In such a compound of Tl, HSE06's gap may be too wide as well as too narrow, and the levels' depths err with it. The edges' error also passes into the formation energies of charged states, and of those with a shallow or localised carrier.", "The remaining notes are on the crystal's structure and ground state.", "r²SCAN+rVV10 puts Cu's and Ag's filled d levels too high, so such a compound's gap is typically 0.6 to 1.1 eV too narrow, and can close.", "With spin–orbit coupling a gap in r²SCAN+rVV10 is usually too narrow, so it needn't be nearer the real one than the gap without."], "caution": "Some of these results are doubtful; see the notes after them.", "values": {"host_band_gap_eV": 2.62, "stable_charges": [1, 0], "further_charges_may_be_stable": true, "transition_levels": [{"charges": "+1/0", "above_valence_band_eV": 2.12, "below_conduction_band_eV": 0.49, "kind": "electron localised at the defect"}], "formation_energy_with_fermi_level_at_valence_band_top_eV": {"+1": 0.15, "0": 2.28, "-1": 4.94}, "formation_energy_with_fermi_level_in_mid_gap_eV": 1.46, "growth_for_these_energies": {"favours_the_defect": "most", "chemical_potentials_from_elements_at_0_K_eV": {"Mg": -2.49, "Cu": 0.0}, "in_equilibrium_with": ["elemental Cu", "solid Tl₃TaS₄ from the Materials Project", "solid MgS from the Materials Project", "solid Tl₂Ta₃S₆ (structure by analogy)"]}, "unpaired_electrons": {"+1": 0, "0": 1}, "capture_of_a_carrier": {"charge_before": 0, "captures": "hole", "zero_phonon_line_eV": 2.12, "relaxation_energy_eV": 0.36, "mean_phonon_energy_meV": 32, "huang_rhys_factor": null, "classical_barrier_to_nonradiative_capture_eV": 2.14, "emission_peak_if_radiative_eV": 1.76, "emission_width_at_300_K_eV": 0.34}}, "structure": {"cell": {"a": 19.234, "b": 5.514, "c": 7.237, "beta": 96.31}, "sites": [["Tl", "2a", 0, 0, 0], ["Tl", "4c", 0.1785, 0.5091, 0.2071], ["Cu", "2b", 0, 0.747, 0.5], ["Cu", "4c", 0.1263, 0.2452, 0.6808], ["Ta", "4c", 0.1317, 0.7449, 0.6911], ["S", "4c", 0.0383, 0.5094, 0.7564], ["S", "4c", 0.0945, 0.9798, 0.436], ["S", "4c", 0.1663, 1.0016, 0.9319], ["S", "4c", 0.2191, 0.4918, 0.6293]], "relaxed_in": "r²SCAN+rVV10", "starting_structure": "a calculated one from the Materials Project"}, "ground_state": {"method": "r²SCAN+rVV10", "program": "our DFT code", "energy_above_hull_meV_per_atom": 0, "magnetic_order": "none"}, "notes_on_the_results": {"notes": ["Aligned by the mean electrostatic potential, HSE06's valence-band top lies 0.49 eV below r²SCAN+rVV10's, and its conduction-band bottom 0.17 eV above r²SCAN+rVV10's, whose gap is 1.96 eV with the supercell's settings. These values leave out spin–orbit coupling, which narrows the ground state's gap by 0.22 eV. Unless it is said below, a deep level stays put while those edges move, so its depth changes by that edge's shift.", "At the level (+1/0) the electron is localised on a single Ta (one with 4 S neighbours). Its energy is taken from the orbital that it fills, in the distorted cell with that orbital empty, since r²SCAN would spread it out, and moves with the conduction-band bottom from r²SCAN to HSE06. It isn't known whether the defect can turn negative.", "At a charge of +1, it has 4 S at 2.42 to 2.47 Å and 2 Ta at 2.96 Å, where Cu had 4 S at 2.31 to 2.34 Å and 2 Ta at 2.76 Å. At a charge of 0 the defect has the localised electron. 61% of its orbital is on one Ta, with 6% on one S nearby. The Ta's 4 bonds to S, of 2.26 to 2.33 Å, lengthen by between 0.01 and 0.07 Å. Farther out, three Tl at 3.88 to 5.71 Å move most, by 0.19 to 0.23 Å inwards.", "Where a closed shell's last filled and first empty orbitals lay close in energy and were at least partly localised, our DFT code relaxed it in r²SCAN+rVV10 both without spin and as a triplet. For the charge of −3, where they lay 0.20 eV apart, the triplet puts an electron into the conduction band, and so isn't counted as a state of the defect; its total energy is 0.06 eV lower than the closed shell's. With the true, wider gap the defect might hold such a triplet, so the spin at −3 is unsure in r²SCAN+rVV10. No state with opposed spins and no net moment was sought.", "For the charge of −3 the higher spin is passed over only for how its spread carriers are counted. With the true, wider gap the defect might hold them otherwise than in r²SCAN+rVV10, and that spin might then be the lower. So the energy at a charge of −3 turns on that, and isn't settled.", "At a charge of 0 the defect can capture a hole from the valence-band top, which frees 2.12 eV. The atoms then move, by 6.5 amu^½ Å in mass-weighted distance, and give 0.36 eV to phonons, so the emission peaks at 1.76 eV. Of that relaxation, 0.15 eV is the correction for the cell's size, mostly for the ions' polarisation beyond it. The motion and its forces are only those within the cell. By the forces that set off that motion, the phonons' mean energy is 32 meV, and so the Huang–Rhys factor is 11. That makes the band 0.25 eV wide at half its height in the cold, and 0.34 eV at 300 K. The two states' parabolas cross 2.1 eV up, which is the classical barrier to capture without light. Any error in HSE06's gap passes into these energies. Stiff modes rule the phonons' mean energy, and far softer ones the atoms' motion, so that Huang–Rhys factor can't be trusted. In our tests in GaN, this method's emission peaks were 0.15 to 0.9 eV too low.", "This method gives each carrier all of its band edge's move from r²SCAN to HSE06, or none of it, though a carrier may really take a part. Carriers in a wide orbital are given all of it, which raises the calculated state by 0.3 eV at a charge of −3, and may be too much. So the energy at a charge of −3 turns on that, and isn't settled.", "These numbers aren't settled, and are only for information. With the Fermi level at the valence-band top, the formation energy came out at 7.78 eV at a charge of −2 and 11.07 eV at −3."], "on_the_method": {"known_error": "Twenty donors' levels were 0.15 eV from measured ones on average, but the seven deeper than 0.1 eV were 0.4 off and the worst 1.4; formation energies were 0.5 eV off for Schottky and Frenkel pairs, nearly all in halides, and a like calculation of neutral oxygen vacancies was 0.8 eV off."}}, "run_times": {"this_property": ["Our DFT code, r²SCAN single point (16 atoms, 30 k-points): 19 s on 4 vCPUs (AMD EPYC).", "Our DFT code, r²SCAN single point (16 atoms, 135 k-points): 12 s on 16 vCPUs (AMD EPYC).", "Our DFT code, r²SCAN single point with band energies, 2 runs (16 atoms, 30 k-points): 11 s (bands at 27 k-points) and 27 s (bands at 79 k-points) on 16 vCPUs (AMD EPYC).", "Our DFT code, HSE06 single point with band energies (16 atoms, 30 k-points, bands at 2 k-points): 3.1 min on 16 vCPUs (Intel Xeon).", "Our DFT code, r²SCAN single point with band energies (16 atoms, 48 k-points, bands at 4 k-points): 36 s on 4 vCPUs (Intel Xeon).", "Our DFT code, r²SCAN DFPT Γ-point phonons, permittivity and Born charges with their ground state (16 atoms, 48 k-points, further k-points of its own for the field's response): 2.4 min on 16 vCPUs (Intel Xeon).", "Our DFT code, r²SCAN DFPT Γ-point phonons with their ground state (16 atoms, 162 k-points): 4.1 min on 16 vCPUs (Intel Xeon).", "pydefect, finite-size charge corrections, 31 runs: 2 to 5 s each on 4 vCPUs, summing to 93 s.", "Our DFT code, r²SCAN+rVV10 relaxation of a supercell's atoms, to compare its spins, 2 runs (64 atoms, 1 k-point): 2.9 min (4 steps) and 9.9 min (spin-polarised, 5 steps) on 4 vCPUs (Intel Xeon).", "Its runs, timed or not, include those on the perfect crystal, and any on an element, but not those behind its hull of competing phases."]}}